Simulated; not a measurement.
{"formula": "GaN", "space_group": "P6_3mc", "property": "point defect", "of": {"defect": "Eu on Ga's site"}, "method": {"name": "HSE06 supercell at one k-point, with the atoms relaxed from where r²SCAN left them after a search in PBEsol, and corrected for its size, with r²SCAN's changes of energy in a larger supercell of 140 atoms", "program": "VASP 6.6.1, with our DFT code for the band gap and the permittivities, and pydefect 0.10.1 for the correction", "known_error": "Levels of a 4f shell weren't checked against measurement, but in r²SCAN Eu's lay 1.1 and 2.9 eV nearer the valence band, in two crystals, than an empirical model of spectra puts them; those tests had no larger supercell and no relaxation in the hybrid. This method failed a later check on impurities of many sorts, though it would have passed without the cases in Ge. It missed 11 of 52 measured levels, and we allowed at most a fifth. With each missed one put at a band edge, it was off by 17% of the gap on average, and a guess of mid-gap by 24%. That leaves out 54 more, which it hadn't settled or hadn't been run for. Of the 33 in hosts other than Ge it missed 2, and was off by 9%, against that guess's 24%."}, "notes": ["Charges from +2 to −2 were calculated, in a supercell of 72 atoms whose images lie 9.5 Å apart. There, at one mean-value k-point, away from Γ, VASP relaxed 17 defect structures with PBEsol, and then, with r²SCAN, the best at each charge that the defect held. A relaxation stops, often at its first step in the second functional, once it is predicted to gain under 4 meV more in the first or 8 meV in the second, and that gain is counted. One that runs out of steps may have up to 50 meV left. The size correction (after Kumagai and Oba) uses a static permittivity of 9.6 to 10.6 by axis.", "Each charge's spin was set by Hund's rule. An electron that might trap itself beside it wasn't sought. Only the nearest neighbours are listed, so longer bonds may be left out.", "The remaining notes are on the crystal's structure and ground state.", "The gap in r²SCAN is typically 20 to 30% too narrow, by our tests."], "caution": "Some of these results are doubtful; see the notes after them.", "structure": {"cell": {"a": 3.183, "c": 5.183}, "sites": [["Ga", "2b", "1/3", "2/3", 0], ["N", "2b", "1/3", "2/3", 0.3768]], "relaxed_in": "r²SCAN", "starting_structure": "a calculated one from the Materials Project"}, "values": {"host_band_gap_eV": 3.2, "stable_charges": null, "transition_levels": [{"charges": "+1/0", "above_valence_band_eV": null, "below_conduction_band_eV": null}, {"charges": "0/-1", "above_valence_band_eV": 3.09, "below_conduction_band_eV": 0.11}]}, "ground_state": {"method": "r²SCAN", "program": "our DFT code", "energy_above_hull_meV_per_atom": 0, "magnetic_order": "none"}, "notes_on_the_results": {"notes": ["VASP then relaxed the perfect cell and four of the defect's structures in HSE06, on the same lattice. The perfect cell's atoms hardly moved. The valence-band top is the perfect cell's highest level, moved by r²SCAN's step from its k-point to the true top, and the gap of 3.2 eV is HSE06's by our DFT code.", "With r²SCAN, VASP also relaxed the states that are stable or nearly so in a larger supercell, of 140 atoms whose images lie 12.2 Å apart, and corrected them likewise. That changed their energies by −0.13 eV at 0 and −0.21 eV at −1. HSE06 wasn't run in that cell, and its energies at those charges are given the same changes.", "Not every state passed its checks in the larger supercell: at a charge of +1, a carrier that was held in the first cell didn't stay localised there. So that cell gives no settled energy at a charge of +1. Any figure for that charge is only rough, and takes its change from the nearest states that passed, as −0.13 eV at +1. That leaves the list of stable charges and the level (+1/0) unsettled.", "As the Fermi level rises through the gap, the defect's charge seems to go from +1 to 0, then −1. (+1/0) isn't settled, and came out 0.03 eV above the valence-band top and 3.17 eV below the conduction-band bottom. (0/−1) lies 3.09 eV above the valence-band top and 0.11 eV below the conduction-band bottom.", "At a charge of 0, with six unpaired electrons and 99% of the atoms' spin on one Eu, it has 4 N at 2.19 to 2.23 Å, where Ga had 4 N at 1.95 Å. At a charge of −1, with seven unpaired electrons and 97% of the atoms' spin on one Eu, it has 4 N at 2.25 to 2.30 Å, where Ga had 4 N at 1.95 Å. At a charge of +1, with five unpaired electrons and 87% of the atoms' spin on one Eu, it has 4 N at 2.18 to 2.24 Å, where Ga had 4 N at 1.95 Å.", "In HSE06 some of the charge is in a band at a charge of −2, so that state is left out.", "The defect's own relaxation in HSE06 gained 0.05 eV at +1, 0.02 eV at 0 and 0.01 eV at −1.", "Where Eu has a partly filled d or f shell, its levels are less sure, since its starting structures and spins are r²SCAN's, and a hybrid too can misplace such a shell. Spin–orbit coupling is left out, though it is strong in the f shell of Eu.", "The level (0/−1) lies so near the conduction-band bottom that the charge −1 may not be stable. HSE06 often makes so wide a gap too narrow, by a few tenths of an eV or, in the widest, by over 2 eV, so levels may lie further from one edge or both than is given, and one just inside the true gap may be missed.", "At least one of VASP's SCFs in the hybrid diverged. Our script discards such an SCF and tries again, with gentler mixing or else by direct minimisation (ALGO = All), which the inputs here may not show. A retry can fail too, or end in an electronic state that isn't the lowest."]}, "run_times": {"this_property": ["Our DFT code, r²SCAN single point (4 atoms, 245 k-points): 5 s on 4 vCPUs (AMD EPYC).", "Our DFT code, HSE06 single point (4 atoms, 245 k-points): 9 s on 16 vCPUs (AMD EPYC).", "Our DFT code, r²SCAN single point with band energies (4 atoms, 486 k-points, bands at 4 k-points): 3 s on 4 vCPUs (AMD EPYC).", "Our DFT code, r²SCAN DFPT Γ-point phonons, permittivity and Born charges with their ground state (4 atoms, 486 k-points, 486-point k-mesh for the density and further k-points of its own for the field's response): 17 s on 4 vCPUs (AMD EPYC).", "pydefect, finite-size charge corrections, 25 runs: 2 to 3 s each on 4 vCPUs, summing to 54 s.", "Its runs, timed or not, include those on the perfect crystal, and the semilocal search for the defect's structures."]}}